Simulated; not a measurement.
{"formula": "B2Cl4", "space_group": "Pbca", "property": "spin–orbit splittings at the band edges", "method": {"name": "r²SCAN with spin–orbit coupling", "program": "dft", "known_error": "In our tests on 11 semiconductors with no atom heavier than tellurium, r²SCAN's split-off energies were typically 5% under the measured ones (in Carrier and Wei, arXiv:cond-mat/0403409), while its gaps are usually too narrow, and its spin splittings have had only one test against measurement (Sakano et al., arXiv:1205.3005)."}, "notes": ["The bands, and so the gap, were made self-consistent with spin–orbit coupling, with no atom moved.", "The crystal has an inversion, which with time reversal keeps every level twofold, so no band's spins are split.", "The remaining notes are on the crystal's structure and ground state.", "In a crystal of molecules, the gap in r²SCAN+rVV10 was typically 35 to 45% narrower than by G₀W₀ in our tests."], "structure": {"cell": {"a": 6.164, "b": 7.501, "c": 11.866}, "sites": [["B", "8c", 0.1145, 0.0582, 0.0161], ["Cl", "8c", 0.2303, 0.0487, 0.1497], ["Cl", "8c", 0.2406, 0.1887, 0.9118]], "relaxed_in": "r²SCAN+rVV10", "starting_structure": "a measured one from the Crystallography Open Database"}, "values": {"r²SCAN_gap_without_the_coupling_eV": 3.16, "r²SCAN_gap_with_the_coupling_eV": 3.16, "valence_top_at": "Γ", "conduction_bottom_at": "Γ", "valence_spin_splitting_meV": 0, "valence_spin_splitting_coefficient_α_eV_Å": 0, "conduction_spin_splitting_meV": 0, "conduction_spin_splitting_coefficient_α_eV_Å": 0}, "ground_state": {"method": "r²SCAN+rVV10", "program": "dft", "energy_above_hull_meV_per_atom": 107, "magnetic_order": "none"}, "notes_on_the_results": {"notes": ["Without the coupling, neither edge is a threefold level that lies clear of the other bands, so no split-off energy is given."]}, "run_times": {"this_property": ["r²SCAN single point (24 atoms, 16 k-points): 7 s on 4 vCPUs (AMD EPYC).", "r²SCAN single point (24 atoms, 90 k-points): 9 s on 16 vCPUs (AMD EPYC).", "r²SCAN single point with band energies (24 atoms, 16 k-points, bands at 58 k-points): 12 s on 16 vCPUs (AMD EPYC).", "r²SCAN single point with band energies (24 atoms, 16 k-points, bands at 4 k-points): 10 s on 4 vCPUs (AMD EPYC).", "r²SCAN+SOC single point with band energies (24 atoms, 16 k-points, with a search for the band edges over many further k-points): 16 s on 16 vCPUs (AMD EPYC).", "Together these used 11 vCPU-minutes."]}}